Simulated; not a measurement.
{"formula": "Ba3CaGe2", "space_group": "Ibam", "property": "relaxed structure and formation energy", "method": {"name": "r²SCAN", "program": "dft", "known_error": "On alloys and other crystals with few anions or none in our tests, it missed measured formation enthalpies by 0.05 eV per atom and volumes by 1.5% on average. Its competing phases and elements may have used one too. Put on one zero, their energies agreed within 0.13 meV per atom in nine of ten, but about one magnetic run in fifty ended in another state."}, "notes": ["A learned potential took the relaxation's first steps, and DFT finished it. No distortion of lower symmetry was looked for, except any that an order of spins or orbitals brings, so the crystal may be unstable against one.", "The hull is built from a list of measured and predicted phases of these elements, in the same method. Most of those were relaxed by a learned potential and then loosely by DFT, which in a few left the potential's cell as it was.", "A label such as Ba1 counts that element's sites, in the structure's order.", "The formation energy is relative to bcc Ba, fcc Ca and diamond Ge.", "Our list of phases has no other structure of this formula, so none was compared."], "caution": "Some of these results are doubtful; see the notes after them.", "values": {"formation_energy_eV_per_atom": -0.637, "energy_above_hull_meV_per_atom": 43, "cohesive_energy_eV_per_atom": 3.3, "band_gap_eV": 0.17, "gap_is_direct": true, "least_direct_gap_eV": 0.17, "density_g_per_cm3": 4.36, "volume_Å3_per_atom": 37.93, "magnetic_order": "none", "dimensions_of_bonding": 3, "is_polar": false, "nearest_neighbours_Å": {"Ca–Ge": 3.1, "Ba–Ge": 3.26}, "neighbours": {"Ba1": "4 Ge at 3.36 Å, 6 Ba (2 at 3.66 and 4 at 4.21 Å) and 2 Ca at 3.87 Å", "Ba2": "4 Ge (1 at 3.26, 1 at 3.50 and 2 at 3.85 Å), 2 Ca at 3.85 Å and 6 Ba (2 at 4.21, 2 at 4.24 and 2 at 4.36 Å) [1 more Ge at 4.62 Å]", "Ca": "4 Ge at 3.10 Å, 2 Ca at 3.66 Å and 6 Ba (4 at 3.85 and 2 at 3.87 Å)", "Ge": "2 Ca at 3.10 Å and 6 Ba at 3.26 to 3.85 Å [1 more Ba at 4.62 Å]"}, "lowest_mixture_of_other_formulas": [{"formula": "Ba2Ge", "space_group": "Pnma", "share_of_atoms": 0.5, "formation_energy_eV_per_atom": -0.64, "structure_is_from": "the Materials Project"}, {"formula": "BaCaGe", "space_group": "P4/nmm", "share_of_atoms": 0.5, "formation_energy_eV_per_atom": -0.72, "structure_is_by_analogy": true}], "energy_above_that_mixture_meV_per_atom": 43}, "structure": {"cell": {"a": 7.748, "b": 16.053, "c": 7.319}, "sites": [["Ba", "4a", 0, 0, 0.25], ["Ba", "8j", 0.2017, 0.3126, 0], ["Ca", "4b", 0.5, 0, 0.25], ["Ge", "8j", 0.2223, 0.6128, 0]], "relaxed_in": "r²SCAN", "before_relaxation": {"source": "a calculated one from the Alexandria database", "space_group": "Ibam", "cell": {"a": 7.78, "b": 16.187, "c": 7.375}, "sites": [["Ba", "4a", 0, 0, 0.25], ["Ba", "8j", 0.1991, 0.3122, 0], ["Ca", "4b", 0.5, 0, 0.25], ["Ge", "8j", 0.2227, 0.6132, 0]]}}, "notes_on_the_results": {"notes": ["With a gap as narrow as this crystal's, r²SCAN can put the wrong valley lowest, as it does in Ge.", "The relaxed crystal is itself among the listed phases, one from Alexandria.", "No moments survive from a start with parallel spins.", "The band gap is direct, at Γ.", "In r²SCAN, a gap as narrow as this crystal's is often half the real one, or less."]}, "run_times": {"relaxation_and_ground_state": ["The learned potential PET-MAD, first guess at the structure, which DFT may not use (12 atoms): 14 s on 4 vCPUs (AMD EPYC).", "r²SCAN single point, 3 runs (12 atoms): from 8 s (32 k-points, light settings) to 25 s (3×3×3 k-mesh, spin-polarised) on 4 vCPUs (AMD EPYC), summing to 50 s.", "r²SCAN relaxation, 2 runs (12 atoms): 10 s (96 k-points, 2 steps) and 18 s (48 k-points, 6 steps) on 16 vCPUs (AMD EPYC).", "r²SCAN single point with band energies (12 atoms, 48 k-points, bands at 54 k-points): 15 s on 16 vCPUs (AMD EPYC).", "r²SCAN single point with band energies, 2 runs (12 atoms, 48 k-points, bands at 4 k-points): 14 to 17 s each on 4 vCPUs (AMD EPYC).", "Together these used 18 vCPU-minutes."]}}